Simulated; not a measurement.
{"formula": "C3H6N8", "space_group": "P-1", "property": "electric field gradients and quadrupole couplings", "method": {"name": "r²SCAN+rVV10", "program": "dft", "known_error": "In our tests on 74 crystals, 83 quadrupole couplings of various elements lay typically 10% from the measured ones, and within 25% four times in five, though small ones can be far off."}, "notes": ["The gradients are for atoms at rest. Vzz is the tensor's principal value of largest size. A coupling is the size of eQVzz/h, for the isotope's tabulated quadrupole moment Q (Stone, IAEA, INDC(NDS)-0833, 2021). A site's number counts its element's sites in the structure's order.", "Our tests had no ²H, and no ¹⁴N in a molecule. Where water or a CH₃, NH₃ or NH₄ group turns, a measured coupling is an average, and can be far smaller.", "The remaining notes are on the crystal's structure and ground state.", "In a crystal of molecules, the gap in r²SCAN+rVV10 was typically 35 to 45% narrower than by G₀W₀ in our tests."], "caution": "Some of these results are doubtful; see the notes after them.", "structure": {"cell": {"a": 6.129, "b": 6.952, "c": 7.858, "alpha": 78.02, "beta": 68.63, "gamma": 63.84}, "sites": [["C", "2i", 0.0259, 0.1654, 0.2531], ["C", "2i", 0.2319, 0.2941, 0.7869], ["C", "2i", 0.3226, 0.247, 0.0433], ["H", "2i", 0.1736, 0.292, 0.5467], ["H", "2i", 0.2051, 0.953, 0.5414], ["H", "2i", 0.2391, 0.746, 0.1954], ["H", "2i", 0.2849, 0.8753, 0.7415], ["H", "2i", 0.4296, 0.3466, 0.5293], ["H", "2i", 0.4308, 0.4934, 0.2126], ["N", "2i", 0.0446, 0.2464, 0.9117], ["N", "2i", 0.109, 0.2171, 0.0704], ["N", "2i", 0.1909, 0.159, 0.3287], ["N", "2i", 0.1957, 0.8598, 0.6613], ["N", "2i", 0.2607, 0.3388, 0.6088], ["N", "2i", 0.3864, 0.2123, 0.1918], ["N", "2i", 0.3909, 0.6454, 0.2401], ["N", "2i", 0.4012, 0.3025, 0.8607]], "relaxed_in": "r²SCAN+rVV10", "starting_structure": "a measured one from the Crystallography Open Database"}, "values": {"sites": {"C1": {"Vzz_1e21_V_per_m2": -1.67, "asymmetry": 0.78}, "C2": {"Vzz_1e21_V_per_m2": -1.79, "asymmetry": 0.24}, "C3": {"Vzz_1e21_V_per_m2": 1.2, "asymmetry": 0.59}, "H1": {"Vzz_1e21_V_per_m2": 3.23, "asymmetry": 0.18, "isotope": "2H", "quadrupole_coupling_size_MHz": 0.223, "highest_NQR_line_MHz": 0.177}, "H2": {"Vzz_1e21_V_per_m2": 2.97, "asymmetry": 0.2, "isotope": "2H", "quadrupole_coupling_size_MHz": 0.205, "highest_NQR_line_MHz": 0.164}, "H3": {"Vzz_1e21_V_per_m2": 3.28, "asymmetry": 0.2, "isotope": "2H", "quadrupole_coupling_size_MHz": 0.227, "highest_NQR_line_MHz": 0.182}, "H4": {"Vzz_1e21_V_per_m2": 3.2, "asymmetry": 0.2, "isotope": "2H", "quadrupole_coupling_size_MHz": 0.221, "highest_NQR_line_MHz": 0.177}, "H5": {"Vzz_1e21_V_per_m2": 3.45, "asymmetry": 0.17, "isotope": "2H", "quadrupole_coupling_size_MHz": 0.238, "highest_NQR_line_MHz": 0.189}, "H6": {"Vzz_1e21_V_per_m2": 3.12, "asymmetry": 0.19, "isotope": "2H", "quadrupole_coupling_size_MHz": 0.216, "highest_NQR_line_MHz": 0.172}, "N1": {"Vzz_1e21_V_per_m2": 11.1, "asymmetry": 0.08, "Vzz_axis": "at 56° to its shortest bond (to C)", "isotope": "14N", "quadrupole_coupling_size_MHz": 5.47, "highest_NQR_line_MHz": 4.21}, "N2": {"Vzz_1e21_V_per_m2": -7.73, "asymmetry": 0.6, "Vzz_axis": "at 90° to its shortest bond (to C)", "isotope": "14N", "quadrupole_coupling_size_MHz": 3.82, "highest_NQR_line_MHz": 3.44}, "N3": {"Vzz_1e21_V_per_m2": 8.94, "asymmetry": 0.26, "Vzz_axis": "at 50° to its shortest bond (to C)", "isotope": "14N", "quadrupole_coupling_size_MHz": 4.42, "highest_NQR_line_MHz": 3.6}, "N4": {"Vzz_1e21_V_per_m2": -8.33, "asymmetry": 0.46, "Vzz_axis": "at 77° to the line to its nearest atom, an H", "isotope": "14N", "quadrupole_coupling_size_MHz": 4.12, "highest_NQR_line_MHz": 3.56}, "N5": {"Vzz_1e21_V_per_m2": -8.52, "asymmetry": 0.36, "Vzz_axis": "at 80° to the line to its nearest atom, an H", "isotope": "14N", "quadrupole_coupling_size_MHz": 4.21, "highest_NQR_line_MHz": 3.54}, "N6": {"Vzz_1e21_V_per_m2": 8.56, "asymmetry": 0.38, "Vzz_axis": "at 53° to its shortest bond (to C)", "isotope": "14N", "quadrupole_coupling_size_MHz": 4.23, "highest_NQR_line_MHz": 3.57}, "N7": {"Vzz_1e21_V_per_m2": -12.2, "asymmetry": 0.91, "Vzz_axis": "at 63° to the line to its nearest atom, an H", "isotope": "14N", "quadrupole_coupling_size_MHz": 6.03, "highest_NQR_line_MHz": 5.89}, "N8": {"Vzz_1e21_V_per_m2": -11.2, "asymmetry": 0.29, "Vzz_axis": "at 90° to its shortest bond (to C)", "isotope": "14N", "quadrupole_coupling_size_MHz": 5.53, "highest_NQR_line_MHz": 4.55}}}, "ground_state": {"method": "r²SCAN+rVV10", "program": "dft", "energy_above_hull_meV_per_atom": 246, "magnetic_order": "none"}, "notes_on_the_results": {"notes": ["By Löwdin's projections, N1's p orbital along the axis of Vzz holds 0.95 electrons, and the two across it 1.47 each on average; N7's p orbital along the axis of Vzz holds 1.78 electrons, and the two across it 1.17 each on average; N8's p orbital along the axis of Vzz holds 1.60 electrons, and the two across it 1.13 each on average. These counts move charge from anions to cations, so they compare only between sites with like neighbours, and to about 0.03 electron. In our tests such counts followed large changes of a gradient, but not always those of about 10%.", "Where the asymmetry is near 1, Vzz's sign and axis say little."]}, "run_times": {"this_property": ["r²SCAN+rVV10 single point with electric field gradients (34 atoms, 144 k-points): 14 s on 16 vCPUs (AMD EPYC).", "r²SCAN+rVV10 single point (34 atoms, 144 k-points): 12 s on 16 vCPUs (AMD EPYC).", "Together these used 6.9 vCPU-minutes."]}}